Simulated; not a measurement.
{"formula": "Sc2MnIr3Si4", "space_group": "P-4m2", "property": "plasma frequency and Fermi velocity", "method": {"name": "r²SCAN", "program": "The DFT code and BoltzTraP2 26.3.1", "known_error": "In our tests on 28 metals, its plasma frequencies missed the measured ones by 13% in the median and were mostly too high, most of all in the magnets Fe and FeSn, at 1.7 and 2.6 times the measured."}, "notes": ["BoltzTraP2 interpolated the bands from 2052 irreducible k-points. The sums over the Fermi surface are at 300 K, without spin–orbit coupling, averaged over magnetic domains. The plasma frequency is Drude's, unscreened. All electrons are taken to have one mean free path λ, which isn't calculated. Correlations that make electrons heavier are left out.", "These are the figures of the magnetic order that is given, and can change much with that order.", "The remaining notes are on the crystal's structure and ground state.", "r²SCAN can give a metal moments that are too large, or that the real one lacks, and can choose the wrong order."], "caution": "The crystal's structure or ground state is in some doubt; see the notes after the results.", "structure": {"cell": {"a": 3.886, "c": 10.399}, "sites": [["Sc", "2g", 0, 0.5, 0.2425], ["Mn", "1a", 0, 0, 0], ["Ir", "1b", 0.5, 0.5, 0], ["Ir", "2g", 0, 0.5, 0.6335], ["Si", "1c", 0.5, 0.5, 0.5], ["Si", "1d", 0, 0, 0.5], ["Si", "2g", 0, 0.5, 0.8593]], "relaxed_in": "r²SCAN", "starting_structure": "a calculated one from the Alexandria database"}, "values": {"plasma_frequency_eV": 3.0, "rms_fermi_velocity_1e5_m_per_s": 3.2, "resistivity_times_mean_free_path_1e-16_ohm_m2": 19.1, "lowest_plasma_frequency_eV": 1.92, "highest_plasma_frequency_eV": 3.42, "resistivity_times_mean_free_path_along_best_axis_1e-16_ohm_m2": 15.1, "resistivity_times_mean_free_path_along_worst_axis_1e-16_ohm_m2": 40.5}, "ground_state": {"method": "r²SCAN", "program": "dft", "energy_above_hull_meV_per_atom": 65, "magnetic_order": "antiferromagnetic", "kind_of_order_is_decided_in_this_method": false}, "notes_on_the_results": {"notes": ["The plasma frequency is 3.42 eV in the ab plane and 1.92 along c, with a root mean square of 3.00. On their own k-mesh, these sums have 0.53 states per eV and atom at the Fermi level.", "The resistivity times λ is 15.1 × 10⁻¹⁶ Ω m² in the ab plane and 40.5 along c, with a harmonic mean of 19.1.", "The remaining notes are on the crystal's structure and ground state.", "The magnetic order is undecided, since the lowest states are too close to rank with confidence.", "In its magnetic order, a distortion strains the crystal by up to 0.3%, which is averaged out in the structure that is given."]}, "run_times": {"this_property": ["r²SCAN single point with band energies, 14 runs (20 atoms, 400 k-points, spin-polarised): from 81 s (bands at 411 k-points) to 7.2 min (bands at 320 k-points) on 16 vCPUs, summing to 45 min.", "BoltzTraP2, band interpolation and Boltzmann transport, 5 runs (20 atoms, 22 bands): from 5 s (54 irreducible k-points) to 34 s (2,052 irreducible k-points) on 4 vCPUs (AMD EPYC), summing to 60 s.", "Together these used 12 vCPU-hours."]}}